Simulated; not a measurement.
{"formula": "BaZrN2", "space_group": "P4/nmm", "property": "point defect", "of": {"defect": "Zr vacancy"}, "method": {"name": "r²SCAN supercell at one k-point, searched from several starting structures in PBEsol, corrected for its size, and set against HSE06's band edges", "program": "VASP 6.6.1, with our DFT code for the band edges and the permittivity, our DFT code for the search for higher spins, and pydefect 0.10.1 for the correction", "known_error": "This sort of defect wasn't checked systematically, but donors' levels deeper than 0.1 eV were 0.4 eV from measured ones on average, and anion vacancies' 0.6 eV; formation energies were 0.5 eV off for Schottky and Frenkel pairs, nearly all in halides, and a like calculation of neutral oxygen vacancies was 0.8 eV off."}, "notes": ["Charges from +4 to −4 were calculated, in a supercell of 64 atoms whose images lie 11.8 Å apart. There, at one mean-value k-point, away from Γ, VASP relaxed 38 defect structures with PBEsol, and then, with r²SCAN, the best at each charge that the defect held. A relaxation stops, often at its first step in the second functional, once it is predicted to gain under 4 meV more in the first or 8 meV in the second, and that gain is counted. One that runs out of steps may have up to 50 meV left. The size correction (after Kumagai and Oba) uses a static permittivity of 22 to 34 by axis.", "At a charge of −2 or above, the vacancy's holes can bond the anions around it in many ways. So further starting structures brought those anions together, or moved one towards the empty site. The most promising new structures, if any, were also relaxed in r²SCAN, and count where it finds them clearly lower. A still lower one isn't ruled out.", "N₂ is taken as no richer than at 1000 K and 1 bar, and all else is at 0 K.", "The remaining notes are on the crystal's structure and ground state.", "The gap in r²SCAN is typically 20 to 30% too narrow, by our tests."], "caution": "Some of these results are doubtful; see the notes after them.", "values": {"host_band_gap_eV": 2.07, "stable_charges": null, "transition_levels": [{"charges": "+2/+1", "above_valence_band_eV": null, "below_conduction_band_eV": null}, {"charges": "+1/0", "above_valence_band_eV": null, "below_conduction_band_eV": null}, {"charges": "0/-3", "above_valence_band_eV": 1.24, "below_conduction_band_eV": 0.83}, {"charges": "-3/-4", "above_valence_band_eV": 1.66, "below_conduction_band_eV": 0.41}], "formation_energy_with_fermi_level_at_valence_band_top_eV": {"+2": 3.41, "+1": 4.18, "0": 5.06, "-1": 6.56, "-3": 8.78, "-4": 10.44}, "formation_energy_with_fermi_level_in_mid_gap_eV": 5.06, "growth_for_these_energies": {"favours_the_defect": "most", "chemical_potentials_from_elements_at_0_K_eV": {"Zr": -3.69}, "in_equilibrium_with": ["N₂ gas at 1000 K and 1 bar", "solid Ba₁₂N₇ from our own calculations"]}, "opposite_growth": {"chemical_potentials_from_elements_at_0_K_eV": {"Zr": -1.67}, "in_equilibrium_with": ["elemental Ba", "solid ZrN from our own calculations"], "adds_to_formation_energy_eV": 2.02}, "unpaired_electrons": {"+2": 0, "+1": 1, "0": 2, "-3": 1, "-4": 0}}, "structure": {"origin_choice": 2, "cell": {"a": 4.17, "c": 8.404}, "sites": [["Ba", "2c", 0.25, 0.25, 0.3481], ["Zr", "2c", 0.25, 0.25, 0.9124], ["N", "2a", 0.75, 0.25, 0], ["N", "2c", 0.25, 0.25, 0.6755]], "relaxed_in": "r²SCAN", "starting_structure": "a calculated one from the Materials Project"}, "ground_state": {"method": "r²SCAN", "program": "our DFT code", "energy_above_hull_meV_per_atom": 0, "magnetic_order": "none"}, "notes_on_the_results": {"notes": ["Aligned by the mean electrostatic potential, HSE06's valence-band top lies 0.48 eV below r²SCAN's, and its conduction-band bottom 0.15 eV above r²SCAN's, whose gap is 1.43 eV with the supercell's settings. Unless it is said below, a deep level stays put while those edges move, so its depth changes by that edge's shift.", "The level (0/−3) takes more than one electron at once, but the energy at a charge of −2 isn't settled, so a negative U isn't shown. It isn't clear whether one of its orbitals shifts with a band edge from r²SCAN to HSE06, which leaves its level (+3/+2) unsettled.", "At a charge of −4, its 5 nearest N (at first 1.99 to 2.21 Å away) move by 0.3 to 0.6 Å outwards. At a charge of −3, with one unpaired electron and 81% of the atoms' spin on one N, its 5 nearest N (at first 1.99 to 2.21 Å away) move by 0.3 to 0.6 Å outwards. At a charge of 0, with two unpaired electrons and 75% of the atoms' spin on two N, one N atom nearby moves 2.4 Å, into the empty site, and then has 1 N at 1.30 Å. At a charge of +1, with one unpaired electron and 74% of the atoms' spin on two N, one N atom nearby moves 2.2 Å, and then has 1 N at 1.20 Å. At a charge of +2, one N atom nearby moves 2.2 Å, into the empty site, and then has 2 N at 1.35 Å.", "At a charge of +4 it or the atoms near it can rearrange, but the best such structure that was found seems to miss being stable by 0.42 eV (which isn't settled) where it comes nearest: one N atom nearby moves 2.6 Å, into the empty site, and then has 2 N at 1.37 Å, while one other N atom moves 1.4 Å towards the site, and 4 atoms have between them formed 3 N–N bonds of 1.37 Å.", "Where a closed shell's last filled and first empty orbitals lay close in energy and were at least partly localised, our DFT code relaxed it in r²SCAN both without spin and as a triplet. For the charge of 0, where they lay 0.48 eV apart, the triplet was then relaxed in VASP too, and there it lies 0.28 eV lower than the closed shell, and so takes its place. No state with opposed spins and no net moment was sought.", "The following capture's numbers are only for information, and aren't settled, since its level isn't. At a charge of +1 the defect can capture an electron from the conduction-band bottom, which frees 1.19 eV. The atoms then move, and give 0.66 eV to phonons, so the emission peaks at 0.53 eV. Of that relaxation, 0.19 eV is the correction for the cell's size, mostly for the ions' polarisation beyond it. The motion and its forces are only those within the cell. By the forces that set off that motion, the phonons' mean energy is 98 meV, and so the Huang–Rhys factor is 6.7. That makes the band 0.60 eV wide at half its height in the cold, and 0.61 eV at 300 K. The two states' parabolas cross 0.11 eV up, which is the classical barrier to capture without light. Any error in HSE06's gap passes into these energies. Stiff modes rule the phonons' mean energy, and far softer ones may rule the atoms' motion, so that Huang–Rhys factor can't be trusted. By these energies so much of what the capture frees goes to phonons that it would hardly give light, so its peak and width are only for information. In our tests in GaN, this method's emission peaks were 0.15 to 0.9 eV too low.", "This method gives each carrier all of its band edge's move from r²SCAN to HSE06, or none of it, though a carrier may really take a part. Carriers that several atoms near the defect share are given none, which may leave the calculated state too low at a charge of +3, +1 and −2. So the energy at a charge of +3 or −2 turns on that, and isn't settled. That leaves the list of stable charges and the levels (+3/+2), (+2/+1) and (+1/0) unsettled.", "The energy at a charge of +3 turns on whether one of its orbitals shifts with a band edge from r²SCAN to HSE06, so neither that nor its levels are settled. Whether a charge more positive than +2 is stable isn't known, since that turns on an energy that this method can't give.", "These numbers aren't settled, and are only for information. The charges that came out stable are +3, +2, +1, 0, −3 and −4. With the Fermi level at the valence-band top, the formation energy came out at 3.76 eV at a charge of +4, 3.34 eV at +3 and 8.07 eV at −2. Counted from the valence-band top, the runs put the level (+3/+2) at 0.07 eV, the level (+2/+1) at 0.77 eV and the level (+1/0) at 0.88 eV.", "The size correction reaches 2.1 eV, so the energy at a charge of −4 is less sure. The charge +1 is stable by only 0.05 eV, which is within this method's error, so it may not be stable at all. Each charge's spin was chosen at a k-point that splits degenerate levels, and in PBEsol unless another came close there or a triplet was run as above, so a higher one may be the true one. Only the nearest neighbours are listed, so longer bonds may be left out.", "The remaining notes are on the crystal's structure and ground state.", "Learned potentials relaxed some other structures of this formula and put them higher, and DFT didn't calculate them, so one may still be lower."]}, "run_times": {"this_property": ["Our DFT code, r²SCAN single point (8 atoms, 64 k-points): 3 s on 4 vCPUs (Intel Xeon 6975P-C).", "Our DFT code, HSE06 single point with band energies (8 atoms, 128 k-points, bands at 1 k-point): 24 s on 16 vCPUs (AMD EPYC).", "Our DFT code, r²SCAN single point with band energies (8 atoms, 128 k-points, bands at 4 k-points): 4 s on 4 vCPUs (Intel Xeon 6975P-C).", "Our DFT code, r²SCAN DFPT Γ-point phonons, permittivity and Born charges with their ground state (8 atoms, 144 k-points, further k-points of its own for the field's response): 68 s on 4 vCPUs (Intel Xeon 6975P-C).", "pydefect, finite-size charge corrections, 43 runs: 2 to 3 s each on 4 vCPUs, summing to 99 s.", "Our DFT code, r²SCAN relaxation of a supercell's atoms, to compare its spins, 2 runs (63 atoms, 1 k-point): 3.8 min (4 steps) and 16 min (spin-polarised, 9 steps) on 4 vCPUs (Intel Xeon).", "Its runs, timed or not, include those on the perfect crystal, and any on an element, but not those behind its hull of competing phases."]}}